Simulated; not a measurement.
{"formula": "NaTlHfF6", "space_group": "P-31c", "property": "relaxed structure and formation energy", "method": {"name": "r²SCAN", "program": "our DFT code", "known_error": "On oxides and halides in our tests, it missed measured formation enthalpies by 0.07 eV per atom and volumes by 1% on average. Its competing phases and elements may have used any of our builds. Put on one zero, their energies agreed within 0.13 meV per atom in nine of ten, but about one magnetic run in fifty ended in another state."}, "notes": ["A learned potential took the relaxation's first steps, and DFT finished it. No distortion of lower symmetry was looked for, except any that an order of spins or orbitals brings, so the crystal may be unstable against one.", "The values with spin–orbit coupling rest on a further run, with no atom moved. All the others leave it out. In our tests on six compounds, our DFT code and VASP differed by 0.01 eV per atom on average in the coupling's effect on the formation energy.", "The hull is built from a list of measured and predicted phases of these elements, in the same method. Most of those were relaxed by a learned potential and then loosely by DFT, which in a few left the potential's cell as it was.", "In our tests the cohesive energies of 22 transition metals missed by 0.4 eV per atom on average, and a compound carries its elements' errors in proportion.", "Without spin–orbit coupling, which lowers free atoms of Tl, Pb, Bi and Po, the cohesive energy is too high.", "The formation energy is relative to bcc Na, hcp Tl, hcp Hf and F₂ molecules.", "Our list of phases has no other structure of this formula, so none was compared.", "The gap of a halide in r²SCAN is typically 25 to 35% too narrow, by our tests.", "With spin–orbit coupling a gap in r²SCAN is usually too narrow, so it needn't be nearer the real one than the gap without."], "structure": {"cell": {"a": 5.847, "c": 11.385}, "sites": [["Na", "2c", "1/3", "2/3", 0.25], ["Tl", "2b", 0, 0, 0], ["Hf", "2d", "2/3", "1/3", 0.25], ["F", "12i", 0.0366, 0.3973, 0.6512]], "relaxed_in": "r²SCAN", "before_relaxation": {"source": "a calculated one from the Alexandria database", "space_group": "P-31c", "cell": {"a": 5.961, "c": 11.357}, "sites": [["Na", "2c", "1/3", "2/3", 0.25], ["Tl", "2b", 0, 0, 0], ["Hf", "2d", "2/3", "1/3", 0.25], ["F", "12i", 0.0413, 0.4002, 0.6508]]}}, "values": {"formation_energy_eV_per_atom": -3.383, "energy_above_hull_meV_per_atom": 36, "cohesive_energy_eV_per_atom": 5.03, "band_gap_eV": 5.93, "gap_is_direct": true, "least_direct_gap_eV": 5.93, "density_g_per_cm3": 5.12, "volume_Å3_per_atom": 18.73, "magnetic_order": "none", "formation_energy_with_spin_orbit_eV_per_atom": -3.359, "band_gap_with_spin_orbit_eV": 5.65, "least_direct_gap_with_spin_orbit_eV": 5.65, "dimensions_of_bonding": 3, "is_polar": false, "nearest_neighbours_Å": {"Hf–F": 2.01, "Na–F": 2.3, "Tl–F": 2.81}, "neighbours": {"Na": "6 F at 2.30 Å [NaF₆ octahedron, angles 71 to 98°]", "Tl": "6 F at 2.81 Å [TlF₆ octahedron, angles 86 to 94°]", "Hf": "6 F at 2.01 Å [HfF₆ octahedron, angles 83 to 94°]", "F": "1 Hf at 2.01 Å, 1 Na at 2.30 Å and 1 Tl at 2.81 Å"}, "shortest_distances_of_other_pairs_Å": {"Na–Hf": 3.38}, "lowest_mixture_of_other_formulas": [{"formula": "Na5Hf2F13", "space_group": "C2/m", "share_of_atoms": 0.444, "formation_energy_eV_per_atom": -3.606, "structure_is_from": "the Materials Project"}, {"formula": "Tl2HfF6", "space_group": "C2/c", "share_of_atoms": 0.4, "formation_energy_eV_per_atom": -3.176, "structure_is_by_analogy": true}, {"formula": "TlHfF5", "space_group": "P2_1/c", "share_of_atoms": 0.156, "formation_energy_eV_per_atom": -3.516, "structure_is_from": "the Materials Project"}], "energy_above_that_mixture_meV_per_atom": 36}, "notes_on_the_results": {"notes": ["Through its 6 F, Na shares edges with 3 Hf, and corners with 6 Tl. Through its 6 F, Tl shares corners with 6 Na and 6 Hf. Through its 6 F, Hf shares edges with 3 Na, and corners with 6 Tl.", "No moments survive from a start with parallel spins.", "The band gap is direct, at Γ."]}, "run_times": {"relaxation_and_ground_state": ["The learned potential PET-MAD, first guess at the structure, which DFT may not use (18 atoms): 12 s on 4 vCPUs (AMD EPYC).", "Our DFT code, r²SCAN single point, 2 runs (18 atoms, 32 k-points): 14 s and 21 s (spin-polarised) on 4 vCPUs (Intel Xeon).", "Our DFT code, r²SCAN relaxation (18 atoms, 32 k-points, 7 steps): 28 s on 4 vCPUs (Intel Xeon).", "Our DFT code, r²SCAN relaxation (18 atoms, 150 k-points, 2 steps): 10 s on 16 vCPUs (Intel Xeon).", "Our DFT code, r²SCAN single point with band energies (18 atoms, 32 k-points, bands at 38 k-points): 5 s on 16 vCPUs (AMD EPYC).", "Our DFT code, r²SCAN single point with band energies (18 atoms, 32 k-points, bands at 3 k-points): 15 s on 4 vCPUs (Intel Xeon).", "Our DFT code, r²SCAN+SOC single point with band energies, 2 runs (18 atoms, 32 k-points): 15 s (with a search for the band edges over many further k-points) and 18 s (bands at 8 k-points) on 16 vCPUs (Intel Xeon).", "Together these used 19 vCPU-minutes."]}}